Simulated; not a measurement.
{"formula": "Ba2Nd2Co4O11", "space_group": "P2/m", "property": "Bader charges", "method": {"name": "r²SCAN+U (U = 2.3 eV on Co), with Bader's analysis of the density", "program": "our DFT code", "known_error": "In our tests on ten compounds of lanthanides with 4f in the core, our DFT code's charge on the lanthanide was 0.03 to 0.08 e higher than VASP's, and no other element's differed by more."}, "notes": ["Sites are numbered by element in the order of the structure's list, and are given only where an element's atoms differ by 0.05 e or more.", "A Bader charge is not an oxidation state: in a salt it's usually smaller, and in an alloy it also counts how the atoms share the space.", "Our own script averages the atoms' charges, and gives any maximum of the density on a bond between two like atoms of a non-metal or metalloid to those atoms.", "Electrons between the atoms, as in an electride, count as an atom's unless the density has a maximum there.", "The remaining notes are on the crystal's structure and ground state.", "A real form can lie above another if it is made at high pressure or temperature. DFT can also misrank two forms, as r²SCAN puts rutile above anatase, and hcp Co above bcc.", "Nd is calculated as trivalent, with its 4f electrons held in the core, so their moment and levels are left out. Its PAW file is pslibrary's, regenerated with an added f projector that was set by agreement with VASP.", "r²SCAN+U can choose the wrong magnetic order, or give one to a crystal that really has none.", "With a U, an order of the d orbitals can distort a crystal far more than it really does."], "caution": "The crystal's structure or ground state is in some doubt; see the notes after the results.", "structure": {"cell": {"a": 7.672, "b": 3.935, "c": 7.871, "beta": 90.18}, "sites": [["Ba", "2m", 0.0002, 0, 0.7511], ["Nd", "2m", 0.4982, 0, 0.7699], ["Co", "2n", 0.2513, 0.5, 0.001], ["Co", "2n", 0.2535, 0.5, 0.4991], ["O", "1b", 0, 0.5, 0], ["O", "1e", 0.5, 0.5, 0], ["O", "1f", 0, 0.5, 0.5], ["O", "2m", 0.2691, 0, 0.9998], ["O", "2m", 0.3021, 0, 0.5011], ["O", "2n", 0.2937, 0.5, 0.7278], ["O", "2n", 0.2989, 0.5, 0.2731]], "relaxed_in": "r²SCAN+U (U = 2.3 eV on Co)", "starting_structure": "a measured one from the Crystallography Open Database"}, "values": {"mean_charges_e": {"Ba": 1.57, "Nd": 2.23, "Co": 1.55, "O": -1.26}, "charges_of_unlike_sites_e": {"Co1": 1.48, "Co2": 1.62, "O1": -1.28, "O2": -1.22, "O3": -1.27, "O4": -1.29, "O5": -1.26, "O6": -1.24, "O7": -1.24}, "mean_basin_volumes_Å3": {"Ba": 21.2, "Nd": 15.5, "Co": 8.2, "O": 11.9}}, "ground_state": {"method": "r²SCAN+U", "program": "our DFT code", "energy_above_hull_meV_per_atom": 17, "magnetic_order_without_4f_moments": "antiferromagnetic"}, "notes_on_the_results": {"notes": ["The remaining notes are on the crystal's structure and ground state.", "The crystal's structure is within 0.1 Å of space group Pmmm.", "The crystal's relaxation began in space group Pmmm with 19 atoms in the primitive cell, and didn't keep that symmetry.", "Another structure of this formula, one from the Materials Project in space group I4/mmm, lies 9 meV per atom below the crystal.", "The crystal comes out as a metal with its U, which suits insulators: a U favours moments, and an order of charges or orbitals that would open a gap can be missed."]}, "run_times": {"this_property": ["Our DFT code, r²SCAN+U single point with Bader charges (38 atoms, 200 k-points, spin-polarised): 4.0 min on 16 vCPUs (AMD EPYC)."]}}